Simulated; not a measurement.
{"series": "The inversion domain boundary of the type IDB* on (1 0 -1 0) in wurtzite InN, by biaxial strain", "what_changes": "the biaxial strain", "about": "These values are gathered from the members' own records, and the series may have further members that aren't given here. A pair of members is compared in the methods that have both. The methods disagree on it if two put it in opposite orders, each by more than any stated margin, and it's otherwise too close to tell if one is within that margin. Signs are counted likewise. A percentage is null where the mean size is within the margin. Agreement between methods doesn't show that they're right.", "quantities": [{"quantity": "the fault's energy, in mJ/m²", "methods_and_checks": [{"for": ["−2% of biaxial strain", "+2% of biaxial strain"], "about": "r²SCAN relaxed a member in the DFT code, with plane waves and PAW, and any other functional is a single point on that structure, scaled to its own volume but for HSE06 and TASK. The strain lies in the fault's plane, and the crystal is free along the normal. Boundaries of this sort haven't been checked against measurements. The effect of strain or of carriers hasn't been checked against measurements."}, {"for": ["none"], "about": "r²SCAN relaxed a member in the DFT code, with plane waves and PAW, and any other functional is a single point on that structure, scaled to its own volume but for HSE06 and TASK. Boundaries of this sort haven't been checked against measurements."}], "members": [{"member": "−2% of biaxial strain", "r2SCAN": 253.0, "HSE06": 244.0, "PBEsol": 250.0, "LDA": 272.0}, {"member": "none", "r2SCAN": 209.0, "HSE06": 194.0, "PBEsol": 207.0, "LDA": 228.0}, {"member": "+2% of biaxial strain", "r2SCAN": 155.0, "HSE06": 136.0, "PBEsol": 155.0, "LDA": 173.0}], "agreement": {"margin": 2.0, "all methods": {"on_each_member's_sign": {"agree": 3, "disagree": 0}, "on_each_pair's_order": {"agree": 3, "disagree": 0}}, "HSE06 against r2SCAN": {"on_each_member's_sign": {"agree": 3, "disagree": 0}, "on_each_pair's_order": {"agree": 3, "disagree": 0}, "mean_difference": -14.3, "mean_absolute_difference_as_percent_of_the_mean_size": 7.0, "mean_absolute_difference_in_changes_between_members_as_percent_of_their_mean_size": 10.2}, "PBEsol against r2SCAN": {"on_each_member's_sign": {"agree": 3, "disagree": 0}, "on_each_pair's_order": {"agree": 3, "disagree": 0}, "mean_difference": -1.67, "mean_absolute_difference_as_percent_of_the_mean_size": 0.8, "mean_absolute_difference_in_changes_between_members_as_percent_of_their_mean_size": 3.1}, "LDA against r2SCAN": {"on_each_member's_sign": {"agree": 3, "disagree": 0}, "on_each_pair's_order": {"agree": 3, "disagree": 0}, "mean_difference": 18.7, "mean_absolute_difference_as_percent_of_the_mean_size": 9.1, "mean_absolute_difference_in_changes_between_members_as_percent_of_their_mean_size": 1.0}}}, {"quantity": "the narrowing of the gap in the repeated cell, in eV", "methods_and_checks": [{"for": ["−2% of biaxial strain", "+2% of biaxial strain"], "about": "Repeating the fault confines an edge that it doesn't bind, which lessens a narrowing or makes it negative. A lone fault has no such part. r²SCAN relaxed a member in the DFT code, with plane waves and PAW, and any other functional is a single point on that structure, scaled to its own volume but for HSE06 and TASK. Against 12 measured falls of an exciton's energy at stacking faults, HSE06's narrowing had a median error of 23% (0.03 eV). It was within 15% for six of seven faults in 4H-SiC and 78% too large for the (4,1) fault, and 31 to 52% too small in GaN, ZnO and GaAs. Other boundaries' levels weren't checked. Cells half as long again moved five narrowings by 0.02 eV (14%) on average, and more than doubled 3C-SiC's, which is polar. The effect of strain or of carriers hasn't been checked against measurements."}, {"for": ["none"], "about": "Repeating the fault confines an edge that it doesn't bind, which lessens a narrowing or makes it negative. A lone fault has no such part. r²SCAN relaxed a member in the DFT code, with plane waves and PAW, and any other functional is a single point on that structure, scaled to its own volume but for HSE06 and TASK. Against 12 measured falls of an exciton's energy at stacking faults, HSE06's narrowing had a median error of 23% (0.03 eV). It was within 15% for six of seven faults in 4H-SiC and 78% too large for the (4,1) fault, and 31 to 52% too small in GaN, ZnO and GaAs. Other boundaries' levels weren't checked. Cells half as long again moved five narrowings by 0.02 eV (14%) on average, and more than doubled 3C-SiC's, which is polar."}], "members": [{"member": "−2% of biaxial strain", "HSE06": -0.005, "r2SCAN": -0.001, "TASK": -0.006}, {"member": "none", "HSE06": -0.007, "r2SCAN": 0.0, "TASK": -0.002}, {"member": "+2% of biaxial strain", "HSE06": -0.02, "r2SCAN": 0.096, "TASK": -0.019}], "agreement": {"margin": 0.01, "all methods": {"on_each_member's_sign": {"agree": 0, "disagree": 1, "too_close_to_tell": 2}, "on_each_pair's_order": {"agree": 0, "disagree": 2, "too_close_to_tell": 1}}, "r2SCAN against HSE06": {"on_each_member's_sign": {"agree": 0, "disagree": 1, "too_close_to_tell": 2}, "on_each_pair's_order": {"agree": 0, "disagree": 2, "too_close_to_tell": 1}, "mean_difference": 0.0423, "mean_absolute_difference_as_percent_of_the_mean_size": 396.9, "mean_absolute_difference_in_changes_between_members_as_percent_of_their_mean_size": null}, "TASK against HSE06": {"on_each_member's_sign": {"agree": 1, "disagree": 0, "too_close_to_tell": 2}, "on_each_pair's_order": {"agree": 2, "disagree": 0, "too_close_to_tell": 1}, "mean_difference": 0.00167, "mean_absolute_difference_as_percent_of_the_mean_size": 21.9, "mean_absolute_difference_in_changes_between_members_as_percent_of_their_mean_size": null}}}]}